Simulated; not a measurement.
{"formula": "Cs3Li2ScBr8", "space_group": "P-3m1", "property": "band gap", "method": {"name": "HSE06, without phonons or spin–orbit coupling, but for the values that name the coupling", "program": "dft", "known_error": "In our tests on 150 semiconductors to which it gave 1 to 4 eV, HSE06 missed the measured gap by 0.3 eV on average, and was up to about 1 eV too narrow in ionic ones."}, "notes": ["In our tests on 16 gaps under 4 eV, HSE06 with the coupling was 0.2 eV narrower than measured on average, and it can be 1 eV narrower in an ionic crystal."], "structure": {"cell": {"a": 7.532, "c": 9.902}, "sites": [["Cs", "1a", 0, 0, 0], ["Cs", "2d", "1/3", "2/3", 0.3604], ["Li", "2d", "1/3", "2/3", 0.7872], ["Sc", "1b", 0, 0, 0.5], ["Br", "2d", "1/3", "2/3", 0.0218], ["Br", "6i", 0.1617, 0.8383, 0.6602]], "relaxed_in": "r²SCAN+rVV10", "starting_structure": "a calculated one from the Alexandria database"}, "values": {"band_gap_eV": 3.52, "gap_type": "indirect", "valence_top_at": "K", "conduction_bottom_at": "Γ", "least_direct_gap_eV": 3.6, "least_direct_gap_at": "Γ", "band_gap_with_spin_orbit_eV": 3.44}, "ground_state": {"method": "r²SCAN+rVV10", "program": "dft", "energy_above_hull_meV_per_atom": 75, "band_gap_eV": 2.55, "magnetic_order": "none"}, "notes_on_the_results": {"notes": ["The gap with spin–orbit coupling is HSE06's, less the 0.08 eV that the coupling takes from the gap in r²SCAN on this structure.", "In r²SCAN the coupling makes the gap direct."]}, "run_times": {"this_property": ["HSE06 single point with band energies (14 atoms, 18 k-points, bands at 2 k-points): 19 s on 16 vCPUs (Intel Xeon).", "r²SCAN single point, 2 runs (14 atoms): 9 s (18 k-points) and 11 s (100 k-points) on 4 vCPUs (Intel Xeon).", "r²SCAN single point with band energies, 2 runs (14 atoms, 18 k-points): 18 s (bands at 16 k-points) and 22 s (bands at 25 k-points) on 4 vCPUs (Intel Xeon).", "r²SCAN+SOC single point with band energies (14 atoms, 18 k-points, with a search for the band edges over many further k-points): 8 s on 16 vCPUs (AMD EPYC).", "Together these used 11 vCPU-minutes.", "Of these, the runs added for a study of the band edges with spin–orbit coupling (methods run: r²SCAN, r²SCAN+SOC) used 6.1 vCPU-minutes.", "A calculation may also rest on runs that weren't added for it."]}}